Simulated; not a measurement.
{"formula": "MgHgO2", "space_group": "C2/c", "property": "refractive index and optical absorption", "method": {"name": "r²SCAN by independent particles, moved to HSE06's gap, without excitons, local fields, phonons or spin–orbit coupling", "program": "dft", "known_error": "In our tests on 54 crystals with direct gaps over 1.2 eV, it missed the refractive index measured below the gap by 3% on average, while Abbe numbers were about a quarter too high, and absorption near the edge was often only half the measured."}, "notes": ["If p, d or f levels of Hg form a band edge, spin–orbit coupling mixes them, which can brighten a weak or forbidden transition, though not one that parity forbids, and can shrink the spread between polarisations.", "The onsets share the error of HSE06's gap. In our tests on 150 semiconductors to which it gave 1 to 4 eV, HSE06 missed the measured gap by 0.3 eV on average, and was up to about 1 eV too narrow in ionic ones.", "The remaining notes are on the crystal's structure and ground state.", "The gap in r²SCAN is typically 20 to 30% too narrow, by our tests."], "caution": "Some of these results are doubtful; see the notes after them.", "structure": {"cell": {"a": 12.471, "b": 3.141, "c": 5.713, "beta": 111.36}, "sites": [["Mg", "4c", 0.25, 0.25, 0], ["Hg", "4a", 0, 0, 0], ["O", "8f", 0.1598, 0.2361, 0.5985]], "relaxed_in": "r²SCAN", "starting_structure": "a calculated one from the Alexandria database"}, "values": {"refractive_index_at_long_wavelengths": 2.19, "electronic_permittivity": 4.82, "refractive_index_at_589_nm": 2.28, "refractive_index_at_589_nm_by_polarisation": {"along b": 2.08, "along c": 2.24, "perpendicular to the bc plane": 2.5}, "birefringence_at_long_wavelengths": 0.374, "birefringence_at_589_nm": 0.426, "abbe_number": 19, "onset_of_direct_absorption_at_1_per_μm_eV": 3.83, "onset_above_band_gap_eV": 0.52, "onset_of_direct_absorption_at_10_per_μm_eV": 4.37, "direct_absorption_at_589_nm_per_μm": 0, "efficiency_of_an_ideal_solar_cell_0.5_μm_thick_by_direct_absorption_percent": 0.2}, "ground_state": {"method": "r²SCAN", "program": "dft", "energy_above_hull_meV_per_atom": 48, "magnetic_order": "none"}, "notes_on_the_results": {"notes": ["Every transition is moved up by 0.92 eV, which makes the least direct gap 3.72 eV, as in HSE06. The band gap in HSE06 is 3.31 eV, and without phonons nothing is absorbed between the two.", "The transition across r²SCAN's least direct gap, at Γ, is forbidden or nearly so: its Kane energy 2|p|²/m is under 0.01 eV. The first transition at that point whose mean Kane energy is 1 eV or more lies 0.16 eV higher.", "Some polarisation reaches 1 per μm at 3.82 eV, and at 3.92 eV all of them do, a spread of 0.10 eV. The first polarisation lies along b and the last at 7° from a, 90° apart.", "Up to 11 eV, the mean ε₂, smoothed, has peaks of 8.0 at 5.5 eV and 2.7 at 10.5 eV.", "Spin–orbit coupling, which is left out, narrows the least direct gap by 0.11 eV, and may move the onsets by as much.", "The remaining notes are on the crystal's structure and ground state.", "The crystal lies 48 meV per atom above another structure of this formula, one built by analogy with a form of CaHgO₂, in space group R-3m."]}, "run_times": {"this_property": ["HSE06 single point with band energies (8 atoms, 80 k-points, bands at 4 k-points): 9 s on 16 vCPUs (AMD EPYC).", "r²SCAN single point with independent-particle optics, 2 runs (8 atoms, 160 k-points): 10 s (1 k-point for the optics, 13 empty bands) and 3.0 min (24 empty bands) on 4 vCPUs (AMD EPYC).", "Together these used 15 vCPU-minutes."]}}